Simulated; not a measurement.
{"formula": "AgAlCr4Se8", "space_group": "F-43m", "property": "magnetic ordering temperature, exchange couplings and magnons", "method": {"name": "r²SCAN fit to collinear orders' energies, with a classical Monte Carlo", "program": "The DFT code and UppASD 6.0.2", "known_error": "On insulators in our tests, it came within a quarter of the measured ordering temperature for 8 of 17, and was mostly too high."}, "notes": ["The couplings are from the energies of collinear orders, with the relaxed crystal held. 9 runs were made, in cells of up to 28 atoms. The k-meshes have 32 to 64 points.", "The magnons are from linear spin-wave theory without anisotropy.", "The Curie–Weiss temperature is much rougher than an ordering temperature, and can have the wrong sign where couplings compete.", "A coupling's neighbours are the number of such pairs that an atom of its first site has, on average.", "With the same couplings, quantum spins S would have mean-field and Curie–Weiss temperatures (S + 1)/S times as large as these classical ones.", "For Cr, Mn, Fe and Ni, r²SCAN's couplings are about 1.2 to 2.2 times too strong (judging by Alaei et al., arXiv:2504.15764). Classical spins order too low, which partly hides that in the temperature.", "The remaining notes are on the crystal's structure and ground state.", "r²SCAN can choose the wrong magnetic order, or give one to a crystal that really has none."], "caution": "Some of these results are doubtful; see the notes after them.", "values": {"curie_temperature_K": 112, "mean_field_temperature_K": 339, "curie_weiss_temperature_K": 339, "model_keeps_the_order": true, "magnon_bandwidth_meV": 78, "spin_wave_stiffness_meV_Å2": 60, "exchange_stiffness_pJ_per_m": 0.96, "mean_spins_with_what_they_induce_μB": {"Cr": 3.0}, "chief_couplings": [{"pair": "Cr–Cr", "distance_Å": 3.66, "neighbours": 3, "J_meV": 25.6}, {"pair": "Cr–Cr", "distance_Å": 3.87, "neighbours": 3, "J_meV": 3.6}]}, "structure": {"cell": {"a": 10.638}, "sites": [["Ag", "4a", 0, 0, 0], ["Al", "4c", 0.25, 0.25, 0.25], ["Cr", "16e", 0.6285, 0.6285, 0.6285], ["Se", "16e", 0.3825, 0.3825, 0.3825], ["Se", "16e", 0.8615, 0.8615, 0.8615]], "relaxed_in": "r²SCAN", "starting_structure": "a calculated one, made by putting other elements into a structure from the Materials Project or the Crystallography Open Database and relaxing it with the learned potential PET-OMat"}, "ground_state": {"method": "r²SCAN", "program": "dft", "energy_above_hull_meV_per_atom": 0, "magnetic_order": "ferromagnetic"}, "notes_on_the_results": {"notes": ["They are fitted to E = −Σ J e·e over pairs of unit vectors, so a positive J favours parallel spins. There are 3 couplings, out to 6.5 Å, which take in those of longer bonds. Of the couplings, 1 is too small to tell from none, and taken as none. The fit misses the energies by 2.8 meV per spin, where those energies span 63 meV per spin. So large a misfit could hide weak couplings that matter, so the results are rough.", "All of one atom's couplings add up to: Cr +87.7 meV.", "In the model this order is stable against every small turn, so no spiral, canting or other order lies lower.", "The remaining notes are on the crystal's structure and ground state.", "Without a U, the gap in r²SCAN of a compound with moments on an open d shell can be several times too narrow."]}, "run_times": {"this_property": ["r²SCAN single point, 2 runs (14 atoms, 4×4×4 k-mesh, spin-polarised): 21 to 36 s each on 4 vCPUs (AMD EPYC).", "r²SCAN single point, 7 runs (28 atoms, spin-polarised): from 19 s (32 k-points) to 51 s (36 k-points) on 16 vCPUs (AMD EPYC), summing to 3.4 min.", "UppASD, classical Heisenberg Monte Carlo temperature scan with the model's ground state and spin waves (4 spins and 12 couplings per cell, supercells of some thousands of spins): 20 s on 16 vCPUs (AMD EPYC).", "Together these used 64 vCPU-minutes."]}}